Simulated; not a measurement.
{"formula": "SiC", "space_group": "F-43m", "property": "point defect", "of": {"defect": "Y on Si's site"}, "method": {"name": "DD-RSH-CAM supercell at one k-point, with the atoms relaxed from where r²SCAN left them after a search in PBEsol, and corrected for its size, with r²SCAN's changes of energy in a larger supercell of 144 atoms", "program": "VASP 6.6.1, with our DFT code for the band gap and the permittivities, and pydefect 0.10.1 for the correction", "known_error": "This sort of defect wasn't checked systematically, but donors' levels deeper than 0.1 eV were 0.4 eV from measured ones on average, and anion vacancies' 0.2 eV; those tests had no larger supercell and no relaxation in the hybrid. This method failed a later check on impurities of many sorts, though it would have passed without the cases in Ge. It missed 6 of 24 measured levels, and we allowed at most a fifth. With each missed one put at a band edge, it was off by 19% of the gap on average, and a guess of mid-gap by 28%. That leaves out 82 more, which it hadn't settled or hadn't been run for. Of the 17 in hosts other than Ge it missed 3, and was off by 14%, against that guess's 25%."}, "notes": ["Charges from +1 to −1 were calculated, in a supercell of 72 atoms whose images lie 9.7 Å apart. There, at one mean-value k-point, away from Γ, VASP relaxed ten defect structures with PBEsol, and then, with r²SCAN, the best at each charge that the defect held. A relaxation stops, often at its first step in the second functional, once it is predicted to gain under 4 meV more in the first or 8 meV in the second, and that gain is counted. One that runs out of steps may have up to 50 meV left. The size correction (after Kumagai and Oba) uses a static permittivity of 9.8.", "Each charge's spin was chosen at a k-point that splits degenerate levels, and in PBEsol unless another came close there, so a higher one may be the true one. Only the nearest neighbours are listed, so longer bonds may be left out.", "The remaining notes are on the crystal's structure and ground state.", "The gap in r²SCAN is typically 20 to 30% too narrow, by our tests."], "caution": "Some of these results are doubtful; see the notes after them.", "structure": {"cell": {"a": 4.356}, "sites": [["Si", "4a", 0, 0, 0], ["C", "4c", 0.25, 0.25, 0.25]], "relaxed_in": "r²SCAN", "starting_structure": "a measured one from the Crystallography Open Database"}, "values": {"host_band_gap_eV": 2.46, "stable_charges": [1, 0, -1], "transition_levels": [{"charges": "+1/0", "above_valence_band_eV": 0.67, "below_conduction_band_eV": 1.79}, {"charges": "0/-1", "above_valence_band_eV": 1.16, "below_conduction_band_eV": 1.3}], "capture_of_a_carrier": {"charge_before": 0, "captures": "electron", "zero_phonon_line_eV": 1.3, "relaxation_energy_eV": 0.53, "mean_phonon_energy_meV": 71, "huang_rhys_factor": 7.5, "classical_barrier_to_nonradiative_capture_eV": 0.28, "emission_peak_if_radiative_eV": 0.77, "emission_width_at_300_K_eV": 0.49}}, "ground_state": {"method": "r²SCAN", "program": "our DFT code", "energy_above_hull_meV_per_atom": 0, "magnetic_order": "none"}, "notes_on_the_results": {"notes": ["VASP then relaxed the perfect cell and four of the defect's structures in DD-RSH-CAM, on the same lattice. The perfect cell's atoms hardly moved. The valence-band top is the perfect cell's highest level, moved by r²SCAN's step from its k-point to the true top, and the gap of 2.5 eV is DD-RSH-CAM's by our DFT code. DD-RSH-CAM's share of exact exchange falls from 100% at short range to 15% at long range, which is the inverse of the crystal's electronic permittivity, and is half way between at 0.3 Å.", "With r²SCAN, VASP also relaxed the states that are stable or nearly so in a larger supercell, of 144 atoms whose images lie 12.7 Å apart, and corrected them likewise. That changed their energies by −0.06 eV at +1, +0.04 eV at 0 and +0.01 eV at −1. DD-RSH-CAM wasn't run in that cell, and its energies at those charges are given the same changes. A still larger cell might move a level by up to as much again, either way.", "As the Fermi level rises through the gap, the defect's charge goes from +1 to 0, then −1. (+1/0) lies 0.67 eV above the valence-band top and 1.79 eV below the conduction-band bottom. (0/−1) lies 1.16 eV above the valence-band top and 1.30 eV below the conduction-band bottom.", "Counting from the valence-band top, the study from r²SCAN's energies, in HSE06's gap of 2.2 eV, has (+1/0) at 0.59 eV; (0/−1) at 1.14 eV. That puts (+1/0) 1.64 eV and (0/−1) 1.09 eV below HSE06's conduction-band bottom. Not all of that study's levels are settled.", "At a charge of −1, it has 4 C at 2.19 Å, where Si had 4 C at 1.89 Å. At a charge of 0, with one unpaired electron and 72% of the atoms' spin on one C and one Y, it has 4 C at 2.21 Å, where Si had 4 C at 1.89 Å. At a charge of +1, with two unpaired electrons and 73% of the atoms' spin on one Y and two C, it has 4 C at 2.19 to 2.24 Å, where Si had 4 C at 1.89 Å.", "The defect's own relaxation in DD-RSH-CAM gained 0.14 eV at +1, 0.01 eV at 0 and 0.01 eV at −1.", "At a charge of 0 the defect can capture an electron from the conduction-band bottom, which frees 1.30 eV. The atoms then move, by 1.8 amu^½ Å in mass-weighted distance, and give 0.53 eV to phonons, so the emission peaks at 0.77 eV. Of that relaxation, 0.10 eV is the correction for the cell's size, mostly for the ions' polarisation beyond it. The motion and its forces are only those within the cell. By the forces that set off that motion, the phonons' mean energy is 71 meV, and so the Huang–Rhys factor is 7.5. That makes the band 0.46 eV wide at half its height in the cold, and 0.49 eV at 300 K. The two states' parabolas cross 0.28 eV up, which is the classical barrier to capture without light. Any error in DD-RSH-CAM's gap passes into these energies. Stiff modes rule the phonons' mean energy, so the Huang–Rhys factor is a lower bound. This hybrid's light wasn't checked against measurement.", "The functionals r²SCAN, HSE06 and DD-RSH-CAM agree that this defect can turn positive (a donor level) or negative (an acceptor level), and that it is stable at a charge of +1, 0 and −1. A level counts here however deep it is, and needn't dope the crystal. Further charges may be stable in r²SCAN. Of the levels that can be compared, (0/−1) differs most: r²SCAN, HSE06 and DD-RSH-CAM put it 51%, 43% and 47% of the way up their gaps, and differ by 8% of the gap. Levels that aren't settled in r²SCAN are left out of this comparison, and the functionals may differ more on those. These results aren't independent: each hybrid starts from r²SCAN's structures and spins and tries no other charge, and r²SCAN takes HSE06's band edges.", "Across a series of dopants on Si's site in this crystal, r²SCAN, HSE06 and DD-RSH-CAM mostly agree on the trend of the levels that all three give as values. Among 16 dopants, 63 pairs of those levels have the same charges and lie at least 5% of the gap apart in some functional, and all three put 58 of these pairs in the same order. That leaves out any level that one of them doesn't settle, on which they may agree less. On whether a dopant can turn positive, negative, both or neither anywhere in the gap, they agree for 14 of the 20 whose stable charges all three give."]}, "run_times": {"this_property": ["Our DFT code, r²SCAN DFPT permittivity and Born charges with their ground state (2 atoms, 432 k-points, further k-points of its own for the field's response): 5 s on 4 vCPUs (Intel Xeon Platinum 8488C).", "Our DFT code, RPA@r²SCAN dielectric matrix at one q-point with its ground state (2 atoms, 16 k-points, 186 empty bands, 150 eV screening cutoff): 2 s on 4 vCPUs (Intel Xeon).", "Our DFT code, DD-RSH-CAM single point (2 atoms, 432 k-points): 3 s on 16 vCPUs (AMD EPYC).", "Our DFT code, DD-RSH-CAM's screened stand-in single point with band energies (2 atoms, 432 k-points, bands at 1 k-point): 5 s on 16 vCPUs (AMD EPYC).", "Our DFT code, r²SCAN single point (2 atoms, 432 k-points): 3 s on 4 vCPUs (AMD EPYC).", "Our DFT code, HSE06 single point with band energies (2 atoms, 432 k-points, bands at 1 k-point): 4 s on 16 vCPUs (AMD EPYC).", "Our DFT code, r²SCAN single point with band energies (2 atoms, 10×10×10 k-mesh, bands at 4 k-points): 3 s on 4 vCPUs (AMD EPYC).", "Our DFT code, r²SCAN DFPT Γ-point phonons, permittivity and Born charges with their ground state (2 atoms, 432 k-points, further k-points of its own for the field's response): 5 s on 4 vCPUs (AMD EPYC).", "pydefect, finite-size charge corrections, 21 runs: 2 to 4 s each on 4 vCPUs (AMD EPYC), summing to 54 s.", "Its runs, timed or not, include those on the perfect crystal, and the semilocal search for the defect's structures."]}}